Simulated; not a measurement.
{"formula": "ZnGeP2", "space_group": "I-42d", "property": "relaxed structure and ground state", "method": {"name": "BEEF-vdW", "program": "VASP 6.6.1", "in_general": "The crystal is relaxed with density functional theory in VASP, a plane-wave PAW code, using BEEF-vdW, a nonlocal van der Waals functional that was trained on molecules, solids and surfaces, with spin. DFT starts from a learned potential's guess (PET-MAD or PET-OMat) where that lies near the starting structure, and from the starting structure too where the guess goes far. A few collinear magnetic orders are tried wherever a moment survives, and the relaxation keeps the starting symmetry unless such an order lowers it. All this is at 0 K, for perfectly ordered crystals, without zero-point energy, spin–orbit coupling or a Hubbard U. VASP gives the energies, forces and stresses, and our own optimiser moves the atoms and the cell, with the stress corrected for the finite cutoff."}, "structure": {"cell": {"a": 5.524, "c": 10.874}, "sites": [["Zn", "4a", 0, 0, 0], ["Ge", "4b", 0, 0, 0.5], ["P", "8d", 0.2548, 0.25, 0.125]], "relaxed_in": "BEEF-vdW", "starting_structure": "a measured one from the Crystallography Open Database", "before_relaxation": {"space_group": "I-42d", "cell": {"a": 5.46, "c": 10.76}, "sites": [["Zn", "4a", 0, 0, 0], ["Ge", "4b", 0, 0, 0.5], ["P", "8d", 0.264, 0.25, 0.125]]}}, "values": {"volume_Å3_per_atom": 20.73, "density_g_per_cm3": 4.0, "formation_energy_eV_per_atom": -0.235, "band_gap_eV": 1.17, "least_direct_gap_eV": 1.17, "magnetic_order": "none"}, "measured": ["Measured at an unlisted temperature: a = 5.460 Å and c = 10.760 Å (Pfister, Acta Crystallographica 11, 221, 1958; COD 2310649). The relaxed volume is 3.4% larger. In the measured cell, the relaxed fractional coordinates put every atom within 0.05 Å of its measured place."], "notes_on_the_results": {"notes": ["Relaxed ZnGeP₂: space group I-42d, 8 atoms in the primitive cell, 20.73 Å³ per atom, 4.00 g/cm³", "Neighbours: Zn has 4 P at 2.39 Å [ZnP₄ tetrahedron]. Ge has 4 P at 2.36 Å [GeP₄ tetrahedron]. P has 2 Ge at 2.36 Å and 2 Zn at 2.39 Å. The shortest Zn–Zn distance is 3.88 Å, Zn–Ge 3.88 Å and Ge–Ge 3.88 Å.", "Formation energy: −0.235 eV per atom, from hcp Zn (space group P6_3/mmc), Ge (space group Fd-3m) and black P (space group Cmce; measured enthalpies start from red P or else from white P, which lies higher).", "Magnetism: no moments survive from a start with parallel spins.", "Band gap (BEEF-vdW): 1.17 eV, direct, at Γ."]}, "run_times": {"this_calculation": ["VASP, BEEF-vdW single point, 2 runs (8 atoms): 20 s (32 k-points, spin-polarised, light settings) and 41 s (147 k-points) on 16 vCPUs (AMD EPYC).", "The learned potential PET-OMat, finite-difference Hessian to precondition DFT's relaxation (8 atoms): 12 s on 4 vCPUs (AMD EPYC).", "VASP, BEEF-vdW relaxation (8 atoms, 32 k-points, 3 steps): 54 s on 16 vCPUs (AMD EPYC).", "VASP, BEEF-vdW single point with band energies (8 atoms, 75 k-points, bands at 86 k-points): 2.0 min on 16 vCPUs (AMD EPYC).", "Together these used 64 vCPU-minutes."]}}